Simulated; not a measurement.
{"formula": "SrCaSe2", "space_group": "R-3m", "property": "dielectric response", "method": {"name": "r²SCAN perturbation theory for the field, and r²SCAN+rVV10 finite displacements for the vibrations, at 0 K", "program": "dft", "known_error": "In our tests against measurements, in r²SCAN, electronic permittivities of main-group and closed-shell compounds were typically 4% too high (65 crystals), and static ones under 20 were 4% off (85, mostly measured at room temperature)."}, "notes": ["The indices and the reflectance, at normal incidence, hold well below the gap and above the vibrations, and the polarisability is by Clausius and Mossotti's relation. A single permittivity is a mean over directions, and the single index and the reflectance follow from the mean electronic permittivity. The principal indices are listed lowest first, and the birefringence is their spread.", "Tensors have x along a and y in the plane of a and b, and a Born tensor is that of the atom at its site's listed position, with a row for each direction of the field.", "The listed frequencies are harmonic, at Γ and transverse, with each degenerate set given once. Stability away from Γ wasn't calculated.", "The remaining notes are on the crystal's structure and ground state.", "The gap in r²SCAN+rVV10 is typically 20 to 30% too narrow, by our tests."], "structure": {"cell": {"a": 4.295, "c": 21.062}, "sites": [["Sr", "3a", 0, 0, 0], ["Ca", "3b", 0, 0, 0.5], ["Se", "6c", 0, 0, 0.2456]], "relaxed_in": "r²SCAN+rVV10", "starting_structure": "a calculated one from the Alexandria database"}, "values": {"static_permittivity": 10.5, "electronic_permittivity": 4.92, "ionic_permittivity": 5.58, "refractive_index": 2.22, "principal_refractive_indices": [2.218, 2.218, 2.219], "birefringence": 0.001, "reflectance_below_the_gap": 0.143, "electronic_polarisability_Å3_per_formula_unit": 15.2, "static_permittivity_tensor": [[10.5, 0, 0], [0, 10.5, 0], [0, 0, 10.5]], "electronic_permittivity_tensor": [[4.92, 0, 0], [0, 4.92, 0], [0, 0, 4.92]], "born_charges_e": [{"site": "Sr", "mean": 2.36, "tensor": [[2.31, 0, 0], [0, 2.31, 0], [0, 0, 2.47]]}, {"site": "Ca", "mean": 2.32, "tensor": [[2.37, 0, 0], [0, 2.37, 0], [0, 0, 2.21]]}, {"site": "Se", "mean": -2.34}], "infrared_active_frequencies_cm-1": [122, 152, 170, 225], "permittivity_that_each_adds": [0.56, 1.64, 3.17, 0.21], "other_optical_frequencies_cm-1": [121, 157], "highest_polar_longitudinal_frequency_cm-1": 255}, "ground_state": {"method": "r²SCAN+rVV10", "program": "dft", "energy_above_hull_meV_per_atom": 10, "magnetic_order": "none"}, "notes_on_the_results": {"notes": ["Of the 5.58 that the ions add to the mean permittivity, 3.17 comes from the vibration at 170 cm⁻¹ (kinetic energy 65% Ca and 31% Se), 1.64 from that at 152 cm⁻¹ (53% Sr and 42% Se) and 0.56 from that at 122 cm⁻¹ (65% Sr, 21% Ca and 14% Se). The polar vibrations' mean frequency, weighted by what each adds and taken over inverse squares, is 158 cm⁻¹.", "The lowest optical vibration's kinetic energy is 100% Se, and the highest one's 82% Ca and 16% Sr.", "The structure's symmetry forbids piezoelectricity."]}, "run_times": {"this_property": ["r²SCAN+rVV10 finite-difference Γ-point phonons with their ground state (4 atoms, 108 k-points): 21 s on 4 vCPUs (AMD EPYC).", "r²SCAN DFPT permittivity and Born charges with their ground state (4 atoms, 108 k-points, further k-points of its own for the field's response): 20 s on 4 vCPUs (AMD EPYC).", "Together these used 2.7 vCPU-minutes."]}}